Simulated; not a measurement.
{"formula": "Eu5(BO3)3Cl", "space_group": "C222_1", "property": "electric field gradients and quadrupole couplings", "method": {"name": "r²SCAN", "program": "dft", "known_error": "In our tests on 74 crystals, none a known magnet or with a U, 83 quadrupole couplings lay typically 10% from the measured ones, but small ones can be far off, and in four salts with nearly degenerate d orbitals Fe's Mössbauer splittings were mostly 1.6 to 3 times too large."}, "notes": ["The gradients are for atoms at rest. Vzz is the tensor's principal value of largest size. A coupling is the size of eQVzz/h, for the isotope's tabulated quadrupole moment Q (Stone, IAEA, INDC(NDS)-0833, 2021). A site's number counts its element's sites in the structure's order.", "Spin–orbit coupling is left out, which can move the gradients at and beside Eu. In our tests it moved some heavy elements' by next to nothing, and Bi's in Bi₂Se₃ by over half.", "We haven't compared a gradient at Eu with measurement, so the known error doesn't cover it.", "The gradients are those of the magnetic state, whose order, uneven filling of the orbitals or slight distortion can give a site a gradient or an asymmetry that the structure's symmetry forbids. Where it makes a site's atoms differ, the largest is given. An NQR line leaves out the hyperfine field of that order, which would split it.", "The remaining notes are on the crystal's structure and ground state.", "r²SCAN can make the volume of a compound of divalent Eu 5% too small.", "r²SCAN puts europium's filled 4f states too high, so the real gap may be much wider than r²SCAN's.", "r²SCAN can choose the wrong magnetic order, or give one to a crystal that really has none."], "caution": "Some of these results are doubtful; see the notes after them.", "structure": {"cell": {"a": 9.958, "b": 14.168, "c": 7.365}, "sites": [["Eu", "4a", 0.238, 0, 0], ["Eu", "4b", 0, 0.3645, 0.25], ["Eu", "4b", 0, 0.6372, 0.25], ["Eu", "8c", 0.1325, 0.1272, 0.5616], ["B", "4a", 0.6289, 0, 0], ["B", "8c", 0.1988, 0.2129, 0.9698], ["O", "4a", 0.4891, 0, 0], ["O", "8c", 0.1196, 0.147, 0.8848], ["O", "8c", 0.1469, 0.3005, 0.0117], ["O", "8c", 0.1676, 0.3074, 0.5096], ["O", "8c", 0.1952, 0.4994, 0.1638], ["Cl", "4b", 0, 0.0507, 0.25]], "relaxed_in": "r²SCAN", "starting_structure": "a calculated one from the Materials Project"}, "values": {"sites": {"Eu1": {"Vzz_1e21_V_per_m2": -11.3, "asymmetry": 0.97, "isotope": "151Eu", "quadrupole_coupling_size_MHz": 248, "highest_NQR_line_MHz": 65.9}, "Eu2": {"Vzz_1e21_V_per_m2": -17.3, "asymmetry": 0.39, "isotope": "151Eu", "quadrupole_coupling_size_MHz": 377, "highest_NQR_line_MHz": 110}, "Eu3": {"Vzz_1e21_V_per_m2": -12.9, "asymmetry": 0.95, "isotope": "151Eu", "quadrupole_coupling_size_MHz": 282, "highest_NQR_line_MHz": 75.3}, "Eu4": {"Vzz_1e21_V_per_m2": -13.3, "asymmetry": 0.65, "isotope": "151Eu", "quadrupole_coupling_size_MHz": 290, "highest_NQR_line_MHz": 81.3}, "B1": {"Vzz_1e21_V_per_m2": 2.5, "asymmetry": 0.15, "isotope": "11B", "quadrupole_coupling_size_MHz": 2.46, "highest_NQR_line_MHz": 1.23}, "B2": {"Vzz_1e21_V_per_m2": 2.66, "asymmetry": 0.04, "isotope": "11B", "quadrupole_coupling_size_MHz": 2.61, "highest_NQR_line_MHz": 1.3}, "O1": {"Vzz_1e21_V_per_m2": -5.79, "asymmetry": 0.52, "isotope": "17O", "quadrupole_coupling_size_MHz": 3.58, "highest_NQR_line_MHz": 1.03}, "O2": {"Vzz_1e21_V_per_m2": -5.04, "asymmetry": 0.79, "isotope": "17O", "quadrupole_coupling_size_MHz": 3.12, "highest_NQR_line_MHz": 0.855}, "O3": {"Vzz_1e21_V_per_m2": -5.77, "asymmetry": 0.64, "isotope": "17O", "quadrupole_coupling_size_MHz": 3.57, "highest_NQR_line_MHz": 1.0}, "O4": {"Vzz_1e21_V_per_m2": -4.99, "asymmetry": 0.73, "isotope": "17O", "quadrupole_coupling_size_MHz": 3.09, "highest_NQR_line_MHz": 0.855}, "O5": {"Vzz_1e21_V_per_m2": -5.68, "asymmetry": 0.52, "isotope": "17O", "quadrupole_coupling_size_MHz": 3.51, "highest_NQR_line_MHz": 1.01}, "Cl": {"Vzz_1e21_V_per_m2": -1.9, "asymmetry": 0.75, "Vzz_axis": "at 72° to its shortest bond (to Eu)", "isotope": "35Cl", "quadrupole_coupling_size_MHz": 3.76, "highest_NQR_line_MHz": 2.05}}}, "ground_state": {"method": "r²SCAN", "program": "dft", "energy_above_hull_meV_per_atom": 26, "magnetic_order": "ferromagnetic"}, "notes_on_the_results": {"notes": ["By Löwdin's projections, Cl's p orbital along the axis of Vzz holds 1.81 electrons, and the two across it 1.78 each on average. These counts move charge from anions to cations, so they compare only between sites with like neighbours, and to about 0.03 electron. In our tests an imbalance of under 0.2 electron followed the gradient poorly.", "Where the asymmetry is near 1, Vzz's sign and axis say little.", "The remaining notes are on the crystal's structure and ground state.", "Going by its formulas, the lowest mixture of competing phases holds more trivalent Eu than the crystal does. r²SCAN binds that ion too weakly, and so puts the crystal too low against that mixture."]}, "run_times": {"this_property": ["r²SCAN single point with electric field gradients (36 atoms, 96 k-points, spin-polarised): 2.9 min on 16 vCPUs (AMD EPYC).", "r²SCAN single point (36 atoms, 96 k-points, spin-polarised): 3.2 min on 16 vCPUs (AMD EPYC).", "Together these used 97 vCPU-minutes."]}}